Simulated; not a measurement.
{"formula": "Sc4SnGeC", "space_group": "Cmcm", "property": "plasma frequency and Fermi velocity", "method": {"name": "r²SCAN", "program": "The DFT code and BoltzTraP2 26.3.1", "known_error": "In our tests on 28 metals, its plasma frequencies missed the measured ones by 13% in the median and were mostly too high, most of all in the magnets Fe and FeSn, at 1.7 and 2.6 times the measured."}, "notes": ["BoltzTraP2 interpolated the bands from 2380 irreducible k-points. The sums over the Fermi surface are at 300 K, without spin–orbit coupling. The plasma frequency is Drude's, unscreened. All electrons are taken to have one mean free path λ, which isn't calculated. Correlations that make electrons heavier are left out."], "caution": "Some of these results are doubtful; see the notes after them.", "structure": {"cell": {"a": 6.208, "b": 14.576, "c": 6.214}, "sites": [["Sc", "4c", 0, 0.087, 0.25], ["Sc", "4c", 0, 0.4052, 0.25], ["Sc", "8d", 0.25, 0.25, 0], ["Sn", "4c", 0, 0.6054, 0.25], ["Ge", "4c", 0, 0.8876, 0.25], ["C", "4c", 0, 0.2477, 0.25]], "relaxed_in": "r²SCAN", "starting_structure": "a calculated one from the Alexandria database"}, "values": {"plasma_frequency_eV": 1.07, "rms_fermi_velocity_1e5_m_per_s": 3.48, "resistivity_times_mean_free_path_1e-16_ohm_m2": 163, "lowest_plasma_frequency_eV": 0.93, "highest_plasma_frequency_eV": 1.29, "resistivity_times_mean_free_path_along_best_axis_1e-16_ohm_m2": 128, "resistivity_times_mean_free_path_along_worst_axis_1e-16_ohm_m2": 190}, "ground_state": {"method": "r²SCAN", "program": "dft", "energy_above_hull_meV_per_atom": 40, "magnetic_order": "none"}, "notes_on_the_results": {"notes": ["The plasma frequency is 1.29 eV along b, 0.94 along c and 0.93 along a, with a root mean square of 1.07. On their own k-mesh, these sums have 0.072 states per eV and atom at the Fermi level.", "The resistivity times λ is 128 × 10⁻¹⁶ Ω m² along b, 190 along c and 190 along a, with a harmonic mean of 163.", "In this method it has few carriers, whose number rests on a slight overlap of the bands, so these figures are only rough."]}, "run_times": {"this_property": ["r²SCAN single point with band energies, 10 runs (14 atoms, 160 k-points): from 11 s (bands at 62 k-points) to 73 s (bands at 320 k-points) on 16 vCPUs, summing to 6.3 min.", "BoltzTraP2, band interpolation and Boltzmann transport, 5 runs (14 atoms, 8 bands): from 3 s (62 irreducible k-points) to 35 s (2,380 irreducible k-points) on 4 vCPUs (AMD EPYC), summing to 51 s.", "Together these used 1.7 vCPU-hours."]}}